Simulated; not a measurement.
{"formula": "Ca3(PO4)2", "space_group": "R-3m", "property": "large polarons", "method": {"name": "r²SCAN, by Fröhlich's model and Feynman's solution of it, from the band masses, the Born charges and the vibrations at Γ", "program": "dft", "known_error": "In our tests on six simple semiconductors and halides, the electrons' coupling lay within 20% of the value that follows from measurements in five (listed by Devreese, arXiv:cond-mat/0004497) and was half of it in CuCl (whose measured phonon we took from memory), and holes, edges of d or f bands and compounds of Pb, Bi or Po weren't tested."}, "notes": ["Masses are in electron masses, at the polar phonons' energy from each band edge, and α is the Fröhlich coupling. The model leaves out short-range forces, which can trap a carrier whatever its α.", "Here k is in the reciprocal vectors of the cell that is given.", "The remaining notes are on the crystal's structure and ground state.", "The measured crystal that matches it was made under high pressure, and may be only metastable at normal pressure.", "A real form can lie above another if it is made at high pressure or temperature. DFT can also misrank two forms, as r²SCAN puts rutile above anatase, and hcp Co above bcc.", "The gap in r²SCAN is typically 20 to 30% too narrow, by our tests."], "caution": "Some of these results are doubtful; see the notes after them.", "structure": {"cell": {"a": 5.245, "c": 18.638}, "sites": [["Ca", "3a", 0, 0, 0], ["Ca", "6c", 0, 0, 0.2032], ["P", "6c", 0, 0, 0.4051], ["O", "6c", 0, 0, 0.3233], ["O", "18h", 0.1602, 0.8398, 0.567]], "relaxed_in": "r²SCAN", "starting_structure": "a measured one from the Crystallography Open Database"}, "values": {"electron_frohlich_coupling": null, "electron_polaron_binding_meV": null, "electron_polaron_mass_m_e": null, "hole_frohlich_coupling": null, "hole_polaron_binding_meV": null, "hole_polaron_mass_m_e": null, "mean_longitudinal_polar_phonon_meV": null}, "ground_state": {"method": "r²SCAN", "program": "dft", "energy_above_hull_meV_per_atom": 15, "magnetic_order": "none"}, "notes_on_the_results": {"notes": ["A vibration at Γ is imaginary, at 46i cm⁻¹, so the crystal would distort. That vibration's kinetic energy is 100% O.", "ε∞ is 3.03. What follows is for the undistorted crystal, and leaves out any vibration that stays imaginary with the long wave's own field. By the others, 1/ε∞ − 1/ε₀, as a mean over directions, is 0.286. The longitudinal polar modes that screen most lie between 24 and 142 meV. One mean stands for them only roughly. Of all this, only ε∞ counts as a value.", "Electrons, at the zone-boundary point k = (0, 0, 1.5): the conductivity mass is 1.9, and α uses ⟨√m⟩² = 1.8, over 2 bands. Summed over the polar modes, α is 6.54, and with a mean phonon of 52 meV the length √(ħ/2mω) is 6.5 Å. The polaron is bound by 384 meV, and its mass is 25. The bands' mixing, which is left out, would make the polaron heavier. By direction and band, the masses run from about 0.94 to 4.0 or more, so one mass stands for them only roughly. The polaron's binding and mass are unsure, since so strongly coupled a carrier may well trap itself and hop, which a large polaron's model doesn't describe. Another valley at Γ, 0.11 eV further from the gap, is left out. None of these numbers for the electrons counts as a value, since the crystal would distort.", "Holes, at the zone-boundary point k = (0, 0, 1.5): the conductivity mass is 3.3, and α uses ⟨√m⟩² = 3.1, over 2 bands. Summed over the polar modes, α is 8.67, and with a mean phonon of 51 meV the length √(ħ/2mω) is 4.9 Å. The polaron is bound by 559 meV, and its mass is 290. With the band's anisotropy, the coupling is taken to add to the polaron's mass as α = 9.60 would in a round band. The bands' mixing, which is left out, would make the polaron heavier. By direction and band, the masses run from about 1.0 to 11 or more, so one mass stands for them only roughly. The polaron's binding and mass are unsure, since so strongly coupled a carrier may well trap itself and hop, which a large polaron's model doesn't describe. None of these numbers for the holes counts as a value, since the crystal would distort, and since in r²SCAN another valley at Γ, or a flat stretch of the band, lies within 0.05 eV of their edge, and the model leaves that out.", "The remaining notes are on the crystal's structure and ground state.", "The crystal lies 15 meV per atom above another structure of this formula, one from the Materials Project in space group R3."]}, "run_times": {"this_property": ["r²SCAN DFPT Γ-point phonons, permittivity and Born charges with their ground state (13 atoms, 108 k-points, 108-point k-mesh for the density and further k-points of its own for the field's response): 18 s on 16 vCPUs (AMD EPYC).", "r²SCAN single point with band energies, 3 runs (13 atoms, 108 k-points): from 6 s (bands at 3 k-points) to 9 s (bands at 56 k-points) on 4 vCPUs (AMD EPYC), summing to 21 s.", "Together these used 6.2 vCPU-minutes."]}}